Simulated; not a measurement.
{"formula": "MnPtSn", "space_group": "F-43m", "property": "relaxed structure and ground state", "method": {"name": "vdW-DF-cx", "program": "VASP 6.6.1", "in_general": "The crystal is relaxed with density functional theory in VASP, a plane-wave PAW code, using vdW-DF-cx, a nonlocal van der Waals functional, with spin. DFT starts from a learned potential's guess (PET-MAD or PET-OMat) where that lies near the starting structure, and from the starting structure too where the guess goes far. A few collinear magnetic orders are tried wherever a moment survives, and the relaxation keeps the starting symmetry unless such an order lowers it. All this is at 0 K, for perfectly ordered crystals, without zero-point energy, spin–orbit coupling or a Hubbard U. VASP gives the energies, forces and stresses, and our own optimiser moves the atoms and the cell, with the stress corrected for the finite cutoff.", "caveats": ["This functional's exchange is a GGA's, which makes a magnetic insulator's gap far too narrow, or closes it. In our test rev-vdW-DF2 gave NiCl₂ 1.0 eV, where HSE06 gave 4.2."]}, "notes": ["This functional's exchange is a GGA's, which makes a magnetic insulator's gap far too narrow, or closes it. In our test rev-vdW-DF2 gave NiCl₂ 1.0 eV, where HSE06 gave 4.2."], "values": {"volume_Å3_per_atom": 19.28, "density_g_per_cm3": 10.58, "formation_energy_eV_per_atom": -0.261, "band_gap_eV": 0.0, "magnetic_order": "ferromagnetic", "net_spin_moment_μB_per_formula_unit": 3.6, "largest_atomic_spin_moment_μB": 3.66}, "structure": {"cell": {"a": 6.14}, "sites": [["Mn", "4a", 0, 0, 0], ["Pt", "4c", 0.25, 0.25, 0.25], ["Sn", "4b", 0.5, 0.5, 0.5]], "relaxed_in": "vdW-DF-cx", "starting_structure": "a measured one from the Crystallography Open Database", "before_relaxation": {"space_group": "F-43m", "cell": {"a": 6.263}, "sites": [["Mn", "4a", 0, 0, 0], ["Pt", "4c", 0.25, 0.25, 0.25], ["Sn", "4b", 0.5, 0.5, 0.5]]}}, "measured": ["Measured at an unlisted temperature: a = 6.263 Å (Masumoto and Watanabe, Transactions of the Japan Institute of Metals, 1973; COD 1522488). The relaxed volume is 5.8% smaller."], "notes_on_the_results": {"notes": ["Relaxed MnPtSn: space group F-43m, 3 atoms in the primitive cell, 19.28 Å³ per atom, 10.58 g/cm³", "Neighbours: Mn has 4 Pt at 2.66 Å and 6 Sn at 3.07 Å. Pt has 4 Sn at 2.66 Å and 4 Mn at 2.66 Å. Sn has 4 Pt at 2.66 Å and 6 Mn at 3.07 Å.", "Formation energy: −0.261 eV per atom, from antiferromagnetic fcc Mn (space group Fm-3m, not its usual form), fcc Pt (space group Fm-3m) and white Sn (space group I4_1/amd; vdW-DF-cx puts this form 56 meV per atom lower than grey Sn).", "Magnetism: ferromagnetic, with a net moment of 3.60 μB per formula unit (μ₀M = 0.726 T). The moments within atomic spheres, whose radii are about 0.4 of each atom's shortest bond and so grow with it, are Mn 3.66, Pt 0.04, Sn −0.08 μB.", "This is the lowest state found from five collinear starts. On the structure relaxed from parallel spins, rougher runs with fewer k-points give the states these energies in meV per Mn, by the share of Mn–Mn pairs that are opposed: parallel, 0; 1/4 at 4.35 Å and half at 6.15 Å, +25; half at 4.35 Å and all at 6.15 Å, +66; 2/3 at 4.35 Å and 1/3 at 6.15 Å, +85. With each relaxed and with the full k-points, the best other state of short period lies 61 meV per Mn higher. An order that turns over less often, as with two layers up and two down, or unevenly, as with one spin in four, lies closer to parallel spins, at +29 meV per Mn with the full k-points, but isn't counted as the best other state. The list leaves out further states, from +101 up.", "Band gap (vdW-DF-cx): none, so it is a metal. The density of states at the Fermi level, averaged over about 0.1 eV, is 0.65 per eV per atom. Its spin polarisation is 26%, in favour of the minority spin."]}, "run_times": {"this_calculation": ["VASP, vdW-DF-cx single point, 9 runs (spin-polarised): from 24 s (3 atoms, 5×5×5 k-mesh, light settings) to 5.8 min (12 atoms, 432 k-points) on 16 vCPUs, summing to 20 min.", "The learned potential PET-OMat, finite-difference Hessian to precondition DFT's relaxation, 4 runs: from 11 s (3 atoms) to 15 s (6 atoms) on 4 vCPUs (AMD EPYC), summing to 53 s.", "VASP, vdW-DF-cx relaxation, 4 runs (spin-polarised): from 2.0 min (3 atoms, 7×7×7 k-mesh, 3 steps) to 8.6 min (12 atoms, 100 k-points, 3 steps) on 16 vCPUs (AMD EPYC), summing to 20 min.", "VASP, vdW-DF-cx single point with band energies (3 atoms, 12×12×12 k-mesh, bands at 72 k-points, spin-polarised): 2.4 min on 16 vCPUs (AMD EPYC).", "Together these used 12 vCPU-hours."]}}